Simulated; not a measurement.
{"formula": "Sc3TaFe8", "space_group": "P3m1", "property": "magnetocrystalline anisotropy and orbital moments", "method": {"name": "r²SCAN with spin–orbit coupling, in the projected form, by second variation, summed by tetrahedra, without the spins' canting", "program": "dft", "known_error": "On 20 ferromagnetic metals in our tests, given their measured structures and orders, it had the measured easy direction for 16 and the anisotropy constant within a factor of two for 10, but another order can reverse its sign. r²SCAN has no unique form for spins that can tilt. On 60 random magnets with small cells, in the DFT code but with smearing, older PAW data and coarser k-meshes, the spin–orbit part in its multicollinear form, which we trust less, differed from the projected form's by a median of 21%, and had the other sign for 6."}, "notes": ["The anisotropy field is 2K/M, the magnetic hardness is √(K/μ₀M²), and the bound on the energy product is for a coercivity as large as that field.", "With so heavy an element, second variation can be a third off a self-consistent result.", "The anisotropy is for 0 K, and includes the dipolar energy. We haven't tested the orbital moments against measurements.", "An element's sites are numbered as they come in the structure.", "The remaining notes are on the crystal's structure and ground state.", "r²SCAN puts the magnetic metals Cr, Fe and Co too low in energy beside many of their compounds, so one that has been made can seem unstable, most of all where that element is among its competing phases.", "The magnetic orders were compared without spin–orbit coupling, which is strong on Ta, and can change which is lowest.", "r²SCAN can give a metal moments that are too large, or that the real one lacks, and can choose the wrong order."], "values": {"anisotropy_constant_MJ_per_m3": 1.52, "anisotropy_energy_meV_per_magnetic_atom": 0.2, "easy_axis": "c", "direction_is_clear_of_the_k_point_error": true, "anisotropy_field_T": 3.9, "magnetic_hardness_parameter": 1.42, "bound_on_the_energy_product_kJ_per_m3": 188, "spin_magnetisation_T": 0.97, "orbital_moments_μB": {"spins along c": {"Sc1": -0.015, "Sc3": 0.005, "Ta": -0.017, "Fe1": 0.033, "Fe2": 0.055, "Fe3": 0.04, "Fe4": 0.05}, "spins along a": {"Sc1": -0.005, "Sc3": -0.008, "Ta": -0.032, "Fe1": 0.046, "Fe2": 0.044, "Fe3": 0.044, "Fe4": 0.046}}}, "structure": {"cell": {"a": 4.951, "c": 8.08}, "sites": [["Sc", "1a", 0, 0, 0], ["Sc", "1a", 0, 0, 0.3754], ["Sc", "1b", "1/3", "2/3", 0.5001], ["Ta", "1b", "1/3", "2/3", 0.8747], ["Fe", "1c", "2/3", "1/3", 0.4361], ["Fe", "1c", "2/3", "1/3", 0.9375], ["Fe", "3d", 0.4989, 0.5011, 0.1825], ["Fe", "3d", 0.8344, 0.1656, 0.6914]], "relaxed_in": "r²SCAN", "starting_structure": "a calculated one, made by putting other elements into a structure from the Materials Project or the Crystallography Open Database and relaxing it with the learned potential PET-OMat"}, "ground_state": {"method": "r²SCAN", "program": "dft", "energy_above_hull_meV_per_atom": 18, "magnetic_order": "ferrimagnetic"}, "notes_on_the_results": {"notes": ["Spin–orbit coupling is added to the collinear state by second variation. In r²SCAN the spin moments within atomic spheres are Sc1 −0.57, Sc2 −0.66, Sc3 −0.64, Ta −0.94, Fe1 2.58, Fe2 2.52, Fe3 2.49, Fe4 2.48 μB. The magnetic atoms are taken to be those of Fe1, Fe2, Fe3 and Fe4.", "The easy axis is c. Spins at right angles to it, along a, cost 0.203 meV per magnetic atom more, so K = 1.52 MJ/m³, to within about 0.02 from the k-points and how they are summed.", "In meV per magnetic atom, the energy along a less that along c is made of +0.195 from spin–orbit coupling in second variation with smearing, +0.006 from removing the smearing and +0.002 from the dipolar fields between the atoms (without a sample's shape). Half the change in each element's spin–orbit energy is Sc −0.002, Ta +0.149, Fe +0.048. That splits what two elements cause together equally between them, and would add up to the first part if second order were exact.", "Orbital moments are means over a site's atoms, projected on orthogonalised (Löwdin) atomic orbitals, in second variation, and positive where parallel to the atom's spin.", "The dipolar part is summed over the spin density of the run without spin–orbit coupling. It leaves out each atom's field on itself, taking an atom to be all the points that lie nearest to it.", "In its projected form, r²SCAN sees the spin density only along the direction that is being tested, so a tilt of the spins away from that direction has no exchange field. Symmetry lets the spins cant when they lie along some of these directions. The projected form leaves out the energy of that canting, which can exceed the whole anisotropy, and reverse its sign.", "The finest k-mesh has 7,776 points. The directions' energies are summed on it by tetrahedra, which have no smearing but converge more slowly with the k-mesh. The density, the spin and orbital moments and the elements' shares have a Gaussian smearing of 0.1 eV. The PAW data and the cutoff, of 561 eV, are the defaults of the DFT code.", "The remaining notes are on the crystal's structure and ground state.", "The crystal lies 18 meV per atom above another structure of this formula, one from Alexandria in space group R3m."]}, "run_times": {"this_property": ["r²SCAN single point (12 atoms, 288 k-points, spin-polarised): 72 s on 8 vCPUs (Intel Xeon).", "NumPy and SciPy, dipolar sum over the spin density: 12 s on 8 vCPUs (Intel Xeon).", "r²SCAN single point with force-theorem magnetic anisotropy, continued from the converged state, 2 runs (12 atoms, 288 k-points, spin-polarised): 7.6 min (2,304-point k-mesh for the non-self-consistent bands) and 18 min (7,776-point k-mesh for the non-self-consistent bands) on 8 vCPUs (Intel Xeon).", "Together these used 3.6 vCPU-hours."]}}